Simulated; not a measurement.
{"formula": "Sr2MgSn6", "space_group": "P-3m1", "property": "optical response and colour of a metal", "method": {"name": "r²SCAN", "program": "dft", "known_error": "In our tests on 21 metals, its reflectance near 633 nm missed the measured one by 4 percentage points in the median, but by 19 to 28 in copper, TiN and AuAl₂, and in an earlier test by 38 in VN."}, "notes": ["The spectrum is that of independent particles, without local fields or spin–orbit coupling. The free electrons' damping isn't calculated, but taken as 0.1 eV. The transitions between bands are smeared by 0.1 eV, and their lifetimes, which would smooth peaks and dips, are left out.", "A reflectance is a flat surface's at normal incidence, and the colour is that of its mirror reflection in daylight. They and ε are means over polarisations. The film is free-standing and has that mean ε, and the sunlight is AM1.5G. The sphere is far smaller than the wavelength, and a value for a range is a mean over photon energy.", "The lowest plasmon is taken as the first energy at which ε₁ rises through zero with an ε₂ under 2, or under 5 if that zero is sharp. The strongest peak of energy loss can lie far higher. Over 8 eV ε₁ often grazes zero, so the plasmon can be many eV wide, and another zero could have counted. Its energy hasn't been tested against measurement.", "The remaining notes are on the crystal's structure and ground state.", "r²SCAN puts grey tin, the reference for Sn, about 0.1 eV per atom too far below white tin, the metal (against the real difference in Mehl et al., arXiv:2010.07168). So a metal's formation energy can be about 0.1 eV too high for each Sn atom, as our fit to measured intermetallics also finds, with a wide scatter. That changes its energy above the hull only where elemental Sn is a competing phase."], "values": {"unscreened_plasma_energy_of_free_electrons_eV": 4.96, "least_unscreened_plasma_energy_over_polarisations_eV": 3.29, "polarisation_of_plasmon_and_onset": "across c", "lowest_plasmon_eV": 12.18, "interband_onset_eV": null, "reflectance_percent": {"450 nm": 63, "550 nm": 63, "633 nm": 60, "650 nm": 61}, "permittivity_at_633_nm": {"ε1": -4.1, "ε2": 21}, "interband_ε2": {"0.5 eV": 68, "0.75 eV": 48, "1 eV": 30, "1.25 eV": 24, "1.5 eV": 24, "2 eV": 21, "3 eV": 14, "5 eV": 4.5}, "plasmonic_quality_−ε1/ε2_at_633_nm": 0.2, "colour_CIELAB": {"L*": 83, "a*": 0, "b*": 0, "C*": 1}, "sunlight_absorbed_by_an_opaque_piece_percent": 36, "daylight_through_a_10_nm_film_percent": 21, "width_of_hyperbolic_range_eV": 0.0, "absorption_of_a_small_sphere_in_water_um2_per_um3": {"400 to 700 nm": 12, "700 to 1350 nm": 4.4}, "mean_interband_ε2_from_800_to_2500_nm": 36}, "structure": {"cell": {"a": 6.968, "c": 6.199}, "sites": [["Sr", "2d", "1/3", "2/3", 0.1636], ["Mg", "1a", 0, 0, 0], ["Sn", "6i", 0.1828, 0.8172, 0.6675]], "relaxed_in": "r²SCAN", "starting_structure": "a calculated one from the Alexandria database"}, "ground_state": {"method": "r²SCAN", "program": "dft", "energy_above_hull_meV_per_atom": 54, "magnetic_order": "none"}, "notes_on_the_results": {"notes": ["The free electrons' plasma energy is 4.96 eV (5.6 across c and 3.3 along c). The plasmon is given for light polarised across c, where the crystal conducts best. With the transitions between bands, the lowest plasmon lies at 12.18 eV, where that polarisation's ε₁ rises through zero and ε₂, with the free electrons' part, is 0.26.", "For light polarised across c, the ε₂ of the transitions between bands is already over 1 at 0.3 eV, the lowest energy that is looked at, so no onset is given. A clear window, in which it stays under 1 just above the plasmon, is looked for only where the plasmon lies under 5 eV.", "At 633 nm, by axis, ε is −13 + 23i across c and 13 + 16i along c. Depending on the polarisation, it reflects 68% across c and 45% along c, a contrast of 23 points.", "The absorption of a small sphere of it in water has no strong, clear peak between 0.5 and 5 eV, but rises to 104 μm² per μm³ by 5 eV. The sphere's plasmon needs ε₁ near −3.5 and a small ε₂.", "From 0.84 eV to 2.90 eV, ε₁ is negative for one polarisation and positive for another. But to count as hyperbolic it has to be larger in size than ε₂ in both, and no such range is 0.05 eV wide. Within that stretch it comes nearest at 1.88 eV, where ε is −15 + 24i across c and 12 + 15i along c."]}, "run_times": {"this_property": ["r²SCAN single point with independent-particle optics (9 atoms, 336 k-points, 140 bands, k·p interpolation between the k-points): 57 s on 4 vCPUs (AMD EPYC)."]}}